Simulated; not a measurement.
{"series": "A molecule breaks one of a surface atom's bonds (the etchant: H₂O; the surface: Ge(100)-(2×1), with one H on each dimer atom; the site: 1; the bond: to *GeH (a dimer bond); the atom's end groups: H; the atom's bonds to the solid: 3)", "what_changes": "the proton's relay", "about": "These values are gathered from the members' own records, and the series may have further members that aren't given here. A pair of members is compared in the methods that have both. The methods disagree on it if two put it in opposite orders, each by more than any stated margin, and it's otherwise too close to tell if one is within that margin. Signs are counted likewise. A percentage is null where the mean size is within the margin. Agreement between methods doesn't show that they're right.", "quantities": [{"quantity": "the barrier from the lowest earlier minimum on the surface to the saddle, in eV", "methods_and_checks": ["Plane-wave PAW DFT on slabs in VASP 6.6.1, with no zero-point terms. A learned potential proposed the structures, r²SCAN+rVV10 converged them, and any other method is a single point on those. Where 17 saddles from the same search were set against experiments, mostly for small molecules on silicon and metals, r²SCAN+rVV10's energy from the gas was off by 0.38 eV on average (70% of their mean size), and too low in 16. Against seven measured activation energies of eliminations from silanes, halodisilanes and germanes in the gas, r²SCAN+rVV10 with zero-point terms was off by 0.18 eV on average (8%), and missed our mark on the changes between like reactions (0.28 eV off, or about 100% of their mean size). On those molecules ωB97M-V (7%) and CCSD(T) (5%) met our marks. The highest step of one atom's removal didn't predict the measured activation energies of eight whole etches of Si and SiO₂, and missed our mark. Three of those, all by halogens or their atoms, had a stage for which no path to a stable product was found, and the other five were off by 0.8 eV on average (about 80%). These checks, and any counts of repeated searches, are from calculations in our DFT code, another code. The quickest 26 of 28 steps that were searched afresh in both codes had the same sort of outcome, though in one a search found only a part of the path. Their r²SCAN+rVV10 barriers and other energies differed by a mean 0.018 eV (under 2%), and by at most 0.05 eV but for two reaction energies (0.13 and 0.28 eV), whose searches probably found different products. The other 2 weren't compared. RPBE has no dispersion term, so can put a state that dispersion binds, as it does a large adsorbed molecule, far too high. The methods' agreement is therefore also counted without it. A value “on a cluster” is a hybrid's on the slab, corrected to the named method on a cluster that is cut from it, and so isn't independent of that hybrid's."], "members": [{"member": "H₂O", "r²SCAN+rVV10": 1.22, "HSE06-D3(BJ)": 1.24, "rev-vdW-DF2": 1.07, "RPBE": 1.12, "ωB97M-V on a cluster": 1.37}, {"member": "none", "r²SCAN+rVV10": 1.37, "HSE06-D3(BJ)": 1.41, "rev-vdW-DF2": 1.21, "RPBE": 1.25, "ωB97M-V on a cluster": 1.49}], "agreement": {"margin": 0.03, "all methods but RPBE and ωB97M-V on a cluster": {"on_each_member's_sign": {"agree": 2, "disagree": 0}, "on_each_pair's_order": {"agree": 1, "disagree": 0}}, "all methods": {"on_each_member's_sign": {"agree": 2, "disagree": 0}, "on_each_pair's_order": {"agree": 1, "disagree": 0}}, "HSE06-D3(BJ) against r²SCAN+rVV10": {"on_each_member's_sign": {"agree": 2, "disagree": 0}, "on_each_pair's_order": {"agree": 1, "disagree": 0}, "mean_difference": 0.03, "mean_absolute_difference_as_percent_of_the_mean_size": 2.3, "mean_absolute_difference_in_changes_between_members_as_percent_of_their_mean_size": 13.3}, "rev-vdW-DF2 against r²SCAN+rVV10": {"on_each_member's_sign": {"agree": 2, "disagree": 0}, "on_each_pair's_order": {"agree": 1, "disagree": 0}, "mean_difference": -0.155, "mean_absolute_difference_as_percent_of_the_mean_size": 12.0, "mean_absolute_difference_in_changes_between_members_as_percent_of_their_mean_size": 6.7}, "RPBE against r²SCAN+rVV10": {"on_each_member's_sign": {"agree": 2, "disagree": 0}, "on_each_pair's_order": {"agree": 1, "disagree": 0}, "mean_difference": -0.11, "mean_absolute_difference_as_percent_of_the_mean_size": 8.5, "mean_absolute_difference_in_changes_between_members_as_percent_of_their_mean_size": 13.3}, "ωB97M-V on a cluster against r²SCAN+rVV10": {"on_each_member's_sign": {"agree": 2, "disagree": 0}, "on_each_pair's_order": {"agree": 1, "disagree": 0}, "mean_difference": 0.135, "mean_absolute_difference_as_percent_of_the_mean_size": 10.4, "mean_absolute_difference_in_changes_between_members_as_percent_of_their_mean_size": 20.0}}}, {"quantity": "the largest rise on the whole way from the reactants to the products, any desorption included, in eV", "methods_and_checks": ["Plane-wave PAW DFT on slabs in VASP 6.6.1, with no zero-point terms. A learned potential proposed the structures, r²SCAN+rVV10 converged them, and any other method is a single point on those. Where 17 saddles from the same search were set against experiments, mostly for small molecules on silicon and metals, r²SCAN+rVV10's energy from the gas was off by 0.38 eV on average (70% of their mean size), and too low in 16. Against seven measured activation energies of eliminations from silanes, halodisilanes and germanes in the gas, r²SCAN+rVV10 with zero-point terms was off by 0.18 eV on average (8%), and missed our mark on the changes between like reactions (0.28 eV off, or about 100% of their mean size). On those molecules ωB97M-V (7%) and CCSD(T) (5%) met our marks. The highest step of one atom's removal didn't predict the measured activation energies of eight whole etches of Si and SiO₂, and missed our mark. Three of those, all by halogens or their atoms, had a stage for which no path to a stable product was found, and the other five were off by 0.8 eV on average (about 80%). These checks, and any counts of repeated searches, are from calculations in our DFT code, another code. The quickest 26 of 28 steps that were searched afresh in both codes had the same sort of outcome, though in one a search found only a part of the path. Their r²SCAN+rVV10 barriers and other energies differed by a mean 0.018 eV (under 2%), and by at most 0.05 eV but for two reaction energies (0.13 and 0.28 eV), whose searches probably found different products. The other 2 weren't compared. RPBE has no dispersion term, so can put a state that dispersion binds, as it does a large adsorbed molecule, far too high. The methods' agreement is therefore also counted without it. A value “on a cluster” is a hybrid's on the slab, corrected to the named method on a cluster that is cut from it, and so isn't independent of that hybrid's."], "members": [{"member": "H₂O", "r²SCAN+rVV10": 1.22, "HSE06-D3(BJ)": 1.24, "rev-vdW-DF2": 1.07, "RPBE": 1.2, "ωB97M-V on a cluster": 1.37}, {"member": "none", "r²SCAN+rVV10": 1.37, "HSE06-D3(BJ)": 1.41, "rev-vdW-DF2": 1.21, "RPBE": 1.34, "ωB97M-V on a cluster": 1.49}], "agreement": {"margin": 0.03, "all methods but RPBE and ωB97M-V on a cluster": {"on_each_member's_sign": {"agree": 2, "disagree": 0}, "on_each_pair's_order": {"agree": 1, "disagree": 0}}, "all methods": {"on_each_member's_sign": {"agree": 2, "disagree": 0}, "on_each_pair's_order": {"agree": 1, "disagree": 0}}, "HSE06-D3(BJ) against r²SCAN+rVV10": {"on_each_member's_sign": {"agree": 2, "disagree": 0}, "on_each_pair's_order": {"agree": 1, "disagree": 0}, "mean_difference": 0.03, "mean_absolute_difference_as_percent_of_the_mean_size": 2.3, "mean_absolute_difference_in_changes_between_members_as_percent_of_their_mean_size": 13.3}, "rev-vdW-DF2 against r²SCAN+rVV10": {"on_each_member's_sign": {"agree": 2, "disagree": 0}, "on_each_pair's_order": {"agree": 1, "disagree": 0}, "mean_difference": -0.155, "mean_absolute_difference_as_percent_of_the_mean_size": 12.0, "mean_absolute_difference_in_changes_between_members_as_percent_of_their_mean_size": 6.7}, "RPBE against r²SCAN+rVV10": {"on_each_member's_sign": {"agree": 2, "disagree": 0}, "on_each_pair's_order": {"agree": 1, "disagree": 0}, "mean_difference": -0.025, "mean_absolute_difference_as_percent_of_the_mean_size": 1.9, "mean_absolute_difference_in_changes_between_members_as_percent_of_their_mean_size": 6.7}, "ωB97M-V on a cluster against r²SCAN+rVV10": {"on_each_member's_sign": {"agree": 2, "disagree": 0}, "on_each_pair's_order": {"agree": 1, "disagree": 0}, "mean_difference": 0.135, "mean_absolute_difference_as_percent_of_the_mean_size": 10.4, "mean_absolute_difference_in_changes_between_members_as_percent_of_their_mean_size": 20.0}}}, {"quantity": "the saddle's energy from the gas, in eV", "methods_and_checks": ["Plane-wave PAW DFT on slabs in VASP 6.6.1, with no zero-point terms. A learned potential proposed the structures, r²SCAN+rVV10 converged them, and any other method is a single point on those. Where 17 saddles from the same search were set against experiments, mostly for small molecules on silicon and metals, r²SCAN+rVV10's energy from the gas was off by 0.38 eV on average (70% of their mean size), and too low in 16. Against seven measured activation energies of eliminations from silanes, halodisilanes and germanes in the gas, r²SCAN+rVV10 with zero-point terms was off by 0.18 eV on average (8%), and missed our mark on the changes between like reactions (0.28 eV off, or about 100% of their mean size). On those molecules ωB97M-V (7%) and CCSD(T) (5%) met our marks. The highest step of one atom's removal didn't predict the measured activation energies of eight whole etches of Si and SiO₂, and missed our mark. Three of those, all by halogens or their atoms, had a stage for which no path to a stable product was found, and the other five were off by 0.8 eV on average (about 80%). These checks, and any counts of repeated searches, are from calculations in our DFT code, another code. The quickest 26 of 28 steps that were searched afresh in both codes had the same sort of outcome, though in one a search found only a part of the path. Their r²SCAN+rVV10 barriers and other energies differed by a mean 0.018 eV (under 2%), and by at most 0.05 eV but for two reaction energies (0.13 and 0.28 eV), whose searches probably found different products. The other 2 weren't compared. RPBE has no dispersion term, so can put a state that dispersion binds, as it does a large adsorbed molecule, far too high. The methods' agreement is therefore also counted without it. A value “on a cluster” is a hybrid's on the slab, corrected to the named method on a cluster that is cut from it, and so isn't independent of that hybrid's."], "members": [{"member": "H₂O", "r²SCAN+rVV10": 0.54, "HSE06-D3(BJ)": 0.64, "rev-vdW-DF2": 0.48, "RPBE": 1.2, "ωB97M-V on a cluster": 0.75}, {"member": "none", "r²SCAN+rVV10": 1.11, "HSE06-D3(BJ)": 1.17, "rev-vdW-DF2": 0.98, "RPBE": 1.34, "ωB97M-V on a cluster": 1.26}], "agreement": {"margin": 0.03, "all methods but RPBE and ωB97M-V on a cluster": {"on_each_member's_sign": {"agree": 2, "disagree": 0}, "on_each_pair's_order": {"agree": 1, "disagree": 0}}, "all methods": {"on_each_member's_sign": {"agree": 2, "disagree": 0}, "on_each_pair's_order": {"agree": 1, "disagree": 0}}, "HSE06-D3(BJ) against r²SCAN+rVV10": {"on_each_member's_sign": {"agree": 2, "disagree": 0}, "on_each_pair's_order": {"agree": 1, "disagree": 0}, "mean_difference": 0.08, "mean_absolute_difference_as_percent_of_the_mean_size": 9.7, "mean_absolute_difference_in_changes_between_members_as_percent_of_their_mean_size": 7.0}, "rev-vdW-DF2 against r²SCAN+rVV10": {"on_each_member's_sign": {"agree": 2, "disagree": 0}, "on_each_pair's_order": {"agree": 1, "disagree": 0}, "mean_difference": -0.095, "mean_absolute_difference_as_percent_of_the_mean_size": 11.5, "mean_absolute_difference_in_changes_between_members_as_percent_of_their_mean_size": 12.3}, "RPBE against r²SCAN+rVV10": {"on_each_member's_sign": {"agree": 2, "disagree": 0}, "on_each_pair's_order": {"agree": 1, "disagree": 0}, "mean_difference": 0.445, "mean_absolute_difference_as_percent_of_the_mean_size": 53.9, "mean_absolute_difference_in_changes_between_members_as_percent_of_their_mean_size": 75.4}, "ωB97M-V on a cluster against r²SCAN+rVV10": {"on_each_member's_sign": {"agree": 2, "disagree": 0}, "on_each_pair's_order": {"agree": 1, "disagree": 0}, "mean_difference": 0.18, "mean_absolute_difference_as_percent_of_the_mean_size": 21.8, "mean_absolute_difference_in_changes_between_members_as_percent_of_their_mean_size": 10.5}}}, {"quantity": "the adsorption energy, in eV", "methods_and_checks": ["Plane-wave PAW DFT on slabs in VASP 6.6.1, with no zero-point terms. A learned potential proposed the structures, r²SCAN+rVV10 converged them, and any other method is a single point on those. Where 17 saddles from the same search were set against experiments, mostly for small molecules on silicon and metals, r²SCAN+rVV10's energy from the gas was off by 0.38 eV on average (70% of their mean size), and too low in 16. Against seven measured activation energies of eliminations from silanes, halodisilanes and germanes in the gas, r²SCAN+rVV10 with zero-point terms was off by 0.18 eV on average (8%), and missed our mark on the changes between like reactions (0.28 eV off, or about 100% of their mean size). On those molecules ωB97M-V (7%) and CCSD(T) (5%) met our marks. The highest step of one atom's removal didn't predict the measured activation energies of eight whole etches of Si and SiO₂, and missed our mark. Three of those, all by halogens or their atoms, had a stage for which no path to a stable product was found, and the other five were off by 0.8 eV on average (about 80%). These checks, and any counts of repeated searches, are from calculations in our DFT code, another code. The quickest 26 of 28 steps that were searched afresh in both codes had the same sort of outcome, though in one a search found only a part of the path. Their r²SCAN+rVV10 barriers and other energies differed by a mean 0.018 eV (under 2%), and by at most 0.05 eV but for two reaction energies (0.13 and 0.28 eV), whose searches probably found different products. The other 2 weren't compared. RPBE has no dispersion term, so can put a state that dispersion binds, as it does a large adsorbed molecule, far too high. The methods' agreement is therefore also counted without it. A value “on a cluster” is a hybrid's on the slab, corrected to the named method on a cluster that is cut from it, and so isn't independent of that hybrid's."], "members": [{"member": "H₂O", "r²SCAN+rVV10": -0.68, "HSE06-D3(BJ)": -0.6, "rev-vdW-DF2": -0.6, "RPBE": 0.08, "ωB97M-V on a cluster": -0.62}, {"member": "none", "r²SCAN+rVV10": -0.26, "HSE06-D3(BJ)": -0.24, "rev-vdW-DF2": -0.23, "RPBE": 0.09, "ωB97M-V on a cluster": -0.23}], "agreement": {"margin": 0.03, "all methods but RPBE and ωB97M-V on a cluster": {"on_each_member's_sign": {"agree": 2, "disagree": 0}, "on_each_pair's_order": {"agree": 1, "disagree": 0}}, "all methods": {"on_each_member's_sign": {"agree": 0, "disagree": 2}, "on_each_pair's_order": {"agree": 0, "disagree": 0, "too_close_to_tell": 1}}, "HSE06-D3(BJ) against r²SCAN+rVV10": {"on_each_member's_sign": {"agree": 2, "disagree": 0}, "on_each_pair's_order": {"agree": 1, "disagree": 0}, "mean_difference": 0.05, "mean_absolute_difference_as_percent_of_the_mean_size": 10.6, "mean_absolute_difference_in_changes_between_members_as_percent_of_their_mean_size": 14.3}, "rev-vdW-DF2 against r²SCAN+rVV10": {"on_each_member's_sign": {"agree": 2, "disagree": 0}, "on_each_pair's_order": {"agree": 1, "disagree": 0}, "mean_difference": 0.055, "mean_absolute_difference_as_percent_of_the_mean_size": 11.7, "mean_absolute_difference_in_changes_between_members_as_percent_of_their_mean_size": 11.9}, "RPBE against r²SCAN+rVV10": {"on_each_member's_sign": {"agree": 0, "disagree": 2}, "on_each_pair's_order": {"agree": 0, "disagree": 0, "too_close_to_tell": 1}, "mean_difference": 0.555, "mean_absolute_difference_as_percent_of_the_mean_size": 118.1, "mean_absolute_difference_in_changes_between_members_as_percent_of_their_mean_size": 97.6}, "ωB97M-V on a cluster against r²SCAN+rVV10": {"on_each_member's_sign": {"agree": 2, "disagree": 0}, "on_each_pair's_order": {"agree": 1, "disagree": 0}, "mean_difference": 0.045, "mean_absolute_difference_as_percent_of_the_mean_size": 9.6, "mean_absolute_difference_in_changes_between_members_as_percent_of_their_mean_size": 7.1}}}, {"quantity": "the reaction energy, in eV", "methods_and_checks": ["Plane-wave PAW DFT on slabs in VASP 6.6.1, with no zero-point terms. A learned potential proposed the structures, r²SCAN+rVV10 converged them, and any other method is a single point on those. Where 17 saddles from the same search were set against experiments, mostly for small molecules on silicon and metals, r²SCAN+rVV10's energy from the gas was off by 0.38 eV on average (70% of their mean size), and too low in 16. Against seven measured activation energies of eliminations from silanes, halodisilanes and germanes in the gas, r²SCAN+rVV10 with zero-point terms was off by 0.18 eV on average (8%), and missed our mark on the changes between like reactions (0.28 eV off, or about 100% of their mean size). On those molecules ωB97M-V (7%) and CCSD(T) (5%) met our marks. The highest step of one atom's removal didn't predict the measured activation energies of eight whole etches of Si and SiO₂, and missed our mark. Three of those, all by halogens or their atoms, had a stage for which no path to a stable product was found, and the other five were off by 0.8 eV on average (about 80%). These checks, and any counts of repeated searches, are from calculations in our DFT code, another code. The quickest 26 of 28 steps that were searched afresh in both codes had the same sort of outcome, though in one a search found only a part of the path. Their r²SCAN+rVV10 barriers and other energies differed by a mean 0.018 eV (under 2%), and by at most 0.05 eV but for two reaction energies (0.13 and 0.28 eV), whose searches probably found different products. The other 2 weren't compared. RPBE has no dispersion term, so can put a state that dispersion binds, as it does a large adsorbed molecule, far too high. The methods' agreement is therefore also counted without it. A value “on a cluster” is a hybrid's on the slab, corrected to the named method on a cluster that is cut from it, and so isn't independent of that hybrid's. A relay comes back unchanged, so it can't change this energy. Any differences here only show which forms of the surface and the product each case's search found."], "members": [{"member": "H₂O", "note": "It's to the lowest product found. The path's own is +0.05 eV in r²SCAN+rVV10. ", "r²SCAN+rVV10": -0.04, "HSE06-D3(BJ)": 0.06, "rev-vdW-DF2": 0.02, "RPBE": 0.45}, {"member": "none", "note": "It's to the lowest product found. The path's own is +0.05 eV in r²SCAN+rVV10. ", "r²SCAN+rVV10": -0.04, "HSE06-D3(BJ)": 0.05, "rev-vdW-DF2": 0.02, "RPBE": 0.47}], "agreement": {"margin": 0.03, "all methods but RPBE": {"on_each_member's_sign": {"agree": 0, "disagree": 2}, "on_each_pair's_order": {"agree": 0, "disagree": 0, "too_close_to_tell": 1}}, "all methods": {"on_each_member's_sign": {"agree": 0, "disagree": 2}, "on_each_pair's_order": {"agree": 0, "disagree": 0, "too_close_to_tell": 1}}, "HSE06-D3(BJ) against r²SCAN+rVV10": {"on_each_member's_sign": {"agree": 0, "disagree": 2}, "on_each_pair's_order": {"agree": 0, "disagree": 0, "too_close_to_tell": 1}, "mean_difference": 0.095, "mean_absolute_difference_as_percent_of_the_mean_size": 237.5, "mean_absolute_difference_in_changes_between_members_as_percent_of_their_mean_size": null}, "rev-vdW-DF2 against r²SCAN+rVV10": {"on_each_member's_sign": {"agree": 0, "disagree": 0, "too_close_to_tell": 2}, "on_each_pair's_order": {"agree": 0, "disagree": 0, "too_close_to_tell": 1}, "mean_difference": 0.06, "mean_absolute_difference_as_percent_of_the_mean_size": 150.0, "mean_absolute_difference_in_changes_between_members_as_percent_of_their_mean_size": null}, "RPBE against r²SCAN+rVV10": {"on_each_member's_sign": {"agree": 0, "disagree": 2}, "on_each_pair's_order": {"agree": 0, "disagree": 0, "too_close_to_tell": 1}, "mean_difference": 0.5, "mean_absolute_difference_as_percent_of_the_mean_size": 1250.0, "mean_absolute_difference_in_changes_between_members_as_percent_of_their_mean_size": null}}}]}